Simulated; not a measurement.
{"formula": "Ca2AlNbO6", "space_group": "I4/m", "property": "band gap under pressure", "method": {"name": "r²SCAN, from cells of slightly less and more volume with the shape and atoms relaxed, at 0 K", "program": "dft", "known_error": "In our tests of r²SCAN on nine mostly stiff crystals without moments, the gap's dE/d ln V was on average 1.0 eV from the measured one and its dE/dP 7 meV per GPa, though a soft crystal's error per GPa can be many times that."}, "notes": ["The remaining notes are on the crystal's structure and ground state.", "In a wide-gap oxide of Ti, V, Nb, Ta, Mo or W, the gap in r²SCAN is typically 0 to 15% below the measured edge of absorption, by our tests."], "caution": "Some of these results are doubtful; see the notes after them.", "values": {"gap_slope_with_pressure_meV_per_GPa": 16.2, "gap_slope_with_log_volume_eV": -3.02, "least_direct_gap_slope_with_log_volume_eV": -3.15, "hydrostatic_bulk_modulus_GPa": 186}, "structure": {"cell": {"a": 5.359, "c": 7.725}, "sites": [["Ca", "4d", 0, 0.5, 0.25], ["Al", "2a", 0, 0, 0], ["Nb", "2b", 0, 0, 0.5], ["O", "4e", 0, 0, 0.2447], ["O", "8h", 0.1911, 0.2988, 0]], "relaxed_in": "r²SCAN", "starting_structure": "a calculated one, made by putting other elements into a structure from the Materials Project or the Crystallography Open Database and relaxing it with the learned potential PET-OMat"}, "ground_state": {"method": "r²SCAN", "program": "dft", "energy_above_hull_meV_per_atom": 15, "band_gap_eV": 3.84, "magnetic_order": "none"}, "notes_on_the_results": {"notes": ["With 2% less and more volume (steps of 0.02 in ln V), and the shape and atoms relaxed, the pressure changes by +3.88 and −3.57 GPa, which is a bulk modulus of 186 GPa. Each 1% of volume changes a by 0.38% and c by 0.24%.", "The r²SCAN gap changes by +61 meV when squeezed and by −59 meV when stretched, so dE/d ln V is −3.02 eV and dE/dP is 16.2 meV per GPa.", "The least direct gap changes by +64 meV when squeezed and by −62 meV when stretched, so its dE/d ln V is −3.15 eV and its dE/dP is 16.9 meV per GPa.", "A small strain leads to a lower energy, so the structure may be unstable, and these results are for it with its symmetry kept.", "The remaining notes are on the crystal's structure and ground state.", "The crystal lies 15 meV per atom above another structure of this formula, one from Alexandria in space group P2_1/c."]}, "run_times": {"this_property": ["r²SCAN relaxation in a fixed cell, 5 runs (10 atoms, 7×7×7 k-mesh): from 6 s to 10 s (both of those: 3 steps) on 16 vCPUs (AMD EPYC), summing to 41 s.", "r²SCAN single point with band energies, 3 runs (10 atoms, 75 k-points, bands at 44 k-points): 7 s each on 4 vCPUs (AMD EPYC), summing to 21 s.", "Together these used 12 vCPU-minutes."]}}